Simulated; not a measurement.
{"formula": "WMo3Te2Se4S2", "space_group": "P3m1", "property": "band gap", "method": {"name": "HSE06, without phonons or spin–orbit coupling, but for the values that name the coupling", "program": "dft", "known_error": "In our tests HSE06 closed several narrow gaps, of up to 0.3 eV, and an optical one of 0.75 eV. A zero can also be false where the real crystal has a lower symmetry."}, "notes": ["The calculation keeps the crystal's symmetry, so it could miss a gap that needs orbitals or charges to order, or atoms to pair."], "caution": "The crystal's structure or ground state is in some doubt; see the notes after the results.", "structure": {"cell": {"a": 3.326, "c": 26.427}, "sites": [["W", "1a", 0, 0, 0], ["Mo", "1a", 0, 0, 0.4913], ["Mo", "1b", "1/3", "2/3", 0.2526], ["Mo", "1b", "1/3", "2/3", 0.7383], ["Te", "1b", "1/3", "2/3", 0.0715], ["Te", "1b", "1/3", "2/3", 0.9285], ["Se", "1a", 0, 0, 0.6758], ["Se", "1a", 0, 0, 0.8007], ["Se", "1b", "1/3", "2/3", 0.4288], ["Se", "1b", "1/3", "2/3", 0.5537], ["S", "1a", 0, 0, 0.1955], ["S", "1a", 0, 0, 0.3097]], "relaxed_in": "r²SCAN+rVV10", "starting_structure": "a calculated one from the Alexandria database"}, "values": {"band_gap_eV": 0.0, "band_gap_with_spin_orbit_eV": 0.0}, "ground_state": {"method": "r²SCAN+rVV10", "program": "dft", "energy_above_hull_meV_per_atom": 79, "band_gap_eV": 0.0, "band_gap_with_spin_orbit_eV": 0.0, "magnetic_order": "none"}, "notes_on_the_results": {"notes": ["The valence and conduction bands overlap, by at least 0.07 eV.", "When HSE06 is made self-consistent with spin–orbit coupling, any gap is still under 0.05 eV.", "The remaining notes are on the crystal's structure and ground state.", "Another structure of this formula, one from the Materials Project in space group P3m1 too but with its atoms arranged differently, lies 20 meV per atom below the crystal.", "The ground state's bands, in r²SCAN+rVV10, touch or overlap only slightly, and that functional can close a real gap."]}, "run_times": {"this_property": ["HSE06 single point with band energies (12 atoms, 64 k-points, bands at 4 k-points): 69 s on 16 vCPUs (AMD EPYC).", "HSE06 single point (12 atoms, 64 k-points): 29 s on 16 vCPUs (AMD EPYC).", "HSE06+SOC single point with band energies (12 atoms, 64 k-points, bands at 1 k-point): 4.0 min on 32 vCPUs (AMD EPYC).", "Together these used 2.6 vCPU-hours."]}}